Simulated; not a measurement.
{"formula": "Li2ZnMnCl6", "space_group": "R3", "property": "relaxed structure and formation energy", "method": {"name": "r²SCAN+U (U = 1.7 eV on Mn)", "program": "dft", "known_error": "On oxides and halides with a U in our tests, it missed measured formation enthalpies by 0.03 eV per atom and volumes by 1% on average. Its competing phases and elements may have used any of our builds. Put on one zero, their energies agreed within 0.13 meV per atom in nine of ten, but about one magnetic run in fifty ended in another state."}, "notes": ["A learned potential took the relaxation's first steps, and DFT finished it. No distortion of lower symmetry was looked for, except any that an order of spins or orbitals brings, so the crystal may be unstable against one.", "The hull is built from a list of measured and predicted phases of these elements, in the same method. Most of those were relaxed by a learned potential and then loosely by DFT, which in a few left the potential's cell as it was.", "The energies of the metals with a U, and of O₂, F₂ and Cl₂, each have a shift that is fitted to measured formation enthalpies.", "A label such as Li1 counts that element's sites, in the structure's order.", "The formation energy is relative to bcc Li, hcp Zn, Mn's fitted energy and Cl₂'s fitted energy.", "Our list of phases has no other structure of this formula, so none was compared.", "Its gap is called direct or indirect in the zone of the magnetic cell, which is twice as large as the crystal's primitive cell and folds its bands.", "In our tests on five chlorides and bromides, the gap in r²SCAN with a U was up to 1.5 eV too narrow.", "r²SCAN+U can choose the wrong magnetic order, or give one to a crystal that really has none."], "structure": {"cell": {"a": 6.301, "c": 17.266}, "sites": [["Li", "3a", 0, 0, 0], ["Li", "3a", 0, 0, 0.4989], ["Zn", "3a", 0, 0, 0.1946], ["Mn", "3a", 0, 0, 0.694], ["Cl", "9b", 0.021, 0.3421, 0.2643], ["Cl", "9b", 0.0257, 0.671, 0.7667]], "relaxed_in": "r²SCAN+U (U = 1.7 eV on Mn)", "before_relaxation": {"source": "a calculated one from the Alexandria database", "space_group": "R3", "cell": {"a": 6.354, "c": 17.355}, "sites": [["Li", "3a", 0, 0, 0], ["Li", "3a", 0, 0, 0.4985], ["Zn", "3a", 0, 0, 0.1954], ["Mn", "3a", 0, 0, 0.6941], ["Cl", "9b", 0.0245, 0.3453, 0.2637], ["Cl", "9b", 0.0272, 0.675, 0.7652]]}}, "values": {"formation_energy_eV_per_atom": -1.689, "energy_above_hull_meV_per_atom": 39, "band_gap_eV": 4.17, "gap_is_direct": false, "least_direct_gap_eV": 4.18, "density_g_per_cm3": 2.91, "volume_Å3_per_atom": 19.79, "magnetic_order": "antiferromagnetic", "kind_of_order_is_decided_in_this_method": true, "net_moment_μB_per_formula_unit": 0.0, "dimensions_of_bonding": 3, "is_polar": true, "nearest_neighbours_Å": {"Zn–Cl": 2.41, "Li–Cl": 2.47, "Mn–Cl": 2.5}, "neighbours": {"Li1": "6 Cl (3 at 2.51 and 3 at 2.61 Å) [LiCl₆ octahedron, angles 81 to 99°]", "Li2": "6 Cl (3 at 2.47 and 3 at 2.63 Å) [LiCl₆ octahedron, angles 83 to 101°]", "Zn": "6 Cl (3 at 2.41 and 3 at 2.54 Å) [ZnCl₆ octahedron, angles 83 to 97°]", "Mn": "6 Cl (3 at 2.50 and 3 at 2.61 Å) [MnCl₆ octahedron, angles 84 to 97°]", "Cl1": "1 Zn at 2.41 Å, 2 Li at 2.51 and 2.63 Å and 1 Mn at 2.61 Å", "Cl2": "2 Li at 2.47 and 2.61 Å, 1 Mn at 2.50 Å and 1 Zn at 2.54 Å"}, "shortest_distances_of_other_pairs_Å": {"Li–Zn": 3.36, "Li–Mn": 3.37}, "lowest_mixture_of_other_formulas": [{"formula": "Li2MnCl4", "space_group": "Imma", "share_of_atoms": 0.7, "formation_energy_eV_per_atom": -1.883, "structure_is_from": "the Materials Project"}, {"formula": "ZnCl2", "space_group": "I-42d", "share_of_atoms": 0.3, "formation_energy_eV_per_atom": -1.365, "structure_is_from": "the Materials Project"}], "energy_above_that_mixture_meV_per_atom": 39}, "notes_on_the_results": {"notes": ["Through its 6 Cl, Li1 shares a face with 1 Zn, edges with 3 Mn, and corners with 6 Li (Li–Cl–Li 130 to 131°) and 3 Zn. Through its 6 Cl, Li2 shares a face with 1 Mn, edges with 3 Zn, and corners with 6 Li (Li–Cl–Li 130 to 131°) and 3 Mn. Through its 6 Cl, Zn shares a face with 1 Li, edges with 3 Li, and corners with 3 Li and 6 Mn. Through its 6 Cl, Mn shares a face with 1 Li, edges with 3 Li, and corners with 3 Li and 6 Zn.", "Occupations of the d shells' natural orbitals, out of 1 for each spin, with U = 1.7 eV on Mn: Mn, majority 1.00 × 3, 0.99 × 2 and minority 0.09 × 2, 0.03, 0.02 × 2."]}, "run_times": {"relaxation_and_ground_state": ["The learned potential PET-OMat, first guess at the structure, which DFT may not use (10 atoms): 8 s on 4 vCPUs (AMD EPYC).", "r²SCAN+U single point, 3 runs (spin-polarised): from 14 s (10 atoms, 4×4×4 k-mesh, light settings) to 16 s (20 atoms, 32 k-points, light settings) on 4 vCPUs (Intel Xeon), summing to 46 s.", "r²SCAN+U single point, 4 runs (spin-polarised): from 9 s (20 atoms, 32 k-points, light settings) to 16 s (20 atoms, 108 k-points) on 16 vCPUs (Intel Xeon), summing to 54 s.", "r²SCAN+U relaxation (10 atoms, 4×4×4 k-mesh, spin-polarised, 6 steps): 14 s on 16 vCPUs (Intel Xeon).", "r²SCAN+U single point with band energies, 2 runs (20 atoms, 108 k-points, spin-polarised): 19 s (bands at 6 k-points) and 53 s (bands at 51 k-points) on 16 vCPUs (Intel Xeon).", "Together these used 41 vCPU-minutes."]}}